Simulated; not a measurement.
{"formula": "Ba2Sn3O8", "space_group": "C2/m", "property": "point defect", "of": {"defect": "interstitial H"}, "method": {"name": "DD-RSH-CAM supercell at one k-point, with the atoms held where r²SCAN left them after a search in PBEsol, and corrected for its size", "program": "VASP 6.6.1, with our DFT code for the band gap and the permittivities, and pydefect 0.10.1 for the correction", "known_error": "This sort of defect wasn't checked systematically, but donors' levels deeper than 0.1 eV were 0.4 eV from measured ones on average, and anion vacancies' 0.2 eV."}, "notes": ["Charges from +1 to −1 were calculated, in a supercell of 65 atoms whose images lie 10.2 Å apart. There, at one mean-value k-point, away from Γ, VASP relaxed eleven defect structures with PBEsol, and then, with r²SCAN, the best at each charge that the defect held. A relaxation stops, often at its first step in the second functional, once it is predicted to gain under 4 meV more in the first or 8 meV in the second, and that gain is counted. One that runs out of steps may have up to 50 meV left. The size correction (after Kumagai and Oba) uses a static permittivity of 9.3 to 10.4 by axis.", "VASP then ran DD-RSH-CAM on four of the defect's structures and on the perfect cell, with the atoms held. Those are the states that were stable in r²SCAN or might become so, and the hybrid hasn't tested any other charge. The valence-band top is the perfect cell's highest level, moved by r²SCAN's step from its k-point to the true top, and the gap of 5.5 eV is DD-RSH-CAM's by our DFT code. These values leave out spin–orbit coupling, which hardly changes the ground state's gap. DD-RSH-CAM's share of exact exchange falls from 100% at short range to 28% at long range, which is the inverse of the crystal's electronic permittivity, and is half way between at 0.4 Å.", "Only its likeliest places were calculated, so a lower one may have been missed. Only the nearest neighbours are listed, so longer bonds may be left out.", "In our tests on nine oxides of Zn, Cd or main-group metals, DD-RSH-CAM's gap was always wider than the measured one, by 0.7 eV on average. So this gap may be too wide, and levels may lie nearer one edge or both than is given.", "The remaining notes are on the crystal's structure and ground state.", "The gap in r²SCAN is typically 20 to 30% too narrow, by our tests."], "caution": "Some of these results are doubtful; see the notes after them.", "values": {"host_band_gap_eV": 5.52, "stable_charges": [1, -1], "further_charges_may_be_stable": true, "transition_levels": [{"charges": "+1/-1", "above_valence_band_eV": 5.11, "below_conduction_band_eV": 0.41}]}, "structure": {"cell": {"a": 12.628, "b": 6.49, "c": 5.475, "beta": 110.01}, "sites": [["Ba", "4i", 0.2822, 0, 0.832], ["Sn", "2a", 0, 0, 0], ["Sn", "4h", 0, 0.2594, 0.5], ["O", "4i", 0.0914, 0, 0.4031], ["O", "4i", 0.3966, 0, 0.5215], ["O", "8j", 0.0929, 0.2169, 0.8853]], "relaxed_in": "r²SCAN", "starting_structure": "a calculated one, made by putting other elements into a structure from the Materials Project or the Crystallography Open Database and relaxing it with the learned potential PET-OMat"}, "ground_state": {"method": "r²SCAN", "program": "our DFT code", "energy_above_hull_meV_per_atom": 46, "magnetic_order": "none"}, "notes_on_the_results": {"notes": ["As the Fermi level rises through the gap, the defect's charge goes from +1 to −1. (+1/−1) lies 5.11 eV above the valence-band top and 0.41 eV below the conduction-band bottom. It takes more than one electron at once (negative U), and there the charge 0 lies 0.35 eV higher.", "Counting from the valence-band top, the study from r²SCAN's energies, in HSE06's gap of 3.9 eV, has (+1/0) at 3.59 eV. That puts (+1/0) 0.27 eV below HSE06's conduction-band bottom. That study's energy at a charge of 0 isn't plain r²SCAN's, whose self-interaction tends to spread a carrier. The trapped electron's energy is taken from its orbital, as calculated in the same structure without that carrier. Not all of that study's levels are settled.", "At a charge of +1, it has 1 O at 0.97 Å. At a charge of −1, it has 1 Sn at 1.77 Å and 1 Ba at 2.59 Å, and one O atom has moved 0.9 Å away from it.", "No starting structure put a second electron into the first one's distortion, so a state with two may lie lower than any here, which would deepen its level or add one."]}, "run_times": {"this_property": ["Our DFT code, r²SCAN DFPT permittivity and Born charges with their ground state (13 atoms, 48 k-points, further k-points of its own for the field's response): 17 s on 4 vCPUs (AMD EPYC 9R45).", "Our DFT code, RPA@r²SCAN dielectric matrix at one q-point with its ground state (13 atoms, 4 k-points, 879 empty bands, 150 eV screening cutoff): 28 s on 16 vCPUs (AMD EPYC).", "Our DFT code, DD-RSH-CAM single point (13 atoms, 48 k-points): 66 s on 16 vCPUs (AMD EPYC).", "Our DFT code, DD-RSH-CAM's screened stand-in single point with band energies (13 atoms, 48 k-points, bands at 3 k-points): 2.7 min on 16 vCPUs (AMD EPYC).", "Our DFT code, r²SCAN single point (13 atoms, 48 k-points): 6 s on 4 vCPUs (AMD EPYC 9R45).", "Our DFT code, HSE06 single point with band energies (13 atoms, 48 k-points, bands at 3 k-points): 82 s on 16 vCPUs (AMD EPYC).", "Our DFT code, r²SCAN single point with band energies (13 atoms, 100 k-points, bands at 4 k-points): 16 s on 4 vCPUs (AMD EPYC).", "Our DFT code, r²SCAN DFPT Γ-point phonons, permittivity and Born charges with their ground state (13 atoms, 48 k-points, further k-points of its own for the field's response): 29 s on 16 vCPUs (AMD EPYC).", "pydefect, finite-size charge corrections, 16 runs: 2 to 3 s each on 4 vCPUs, summing to 41 s.", "Its runs, timed or not, include those on the perfect crystal, and the semilocal search for the defect's structures."]}}